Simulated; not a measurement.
{"formula": "Cs2CeAg2Te4", "space_group": "C2/m", "property": "spin–orbit splittings at the band edges", "method": {"name": "r²SCAN with spin–orbit coupling", "program": "dft", "known_error": "In our tests on 11 semiconductors with no atom heavier than tellurium, r²SCAN's split-off energies were typically 5% under the measured ones (in Carrier and Wei, arXiv:cond-mat/0403409), while its gaps are usually too narrow, and its spin splittings have had only one test against measurement (Sakano et al., arXiv:1205.3005)."}, "notes": ["The bands, and so the gap, were made self-consistent with spin–orbit coupling, with no atom moved.", "The crystal has an inversion, which with time reversal keeps every level twofold, so no band's spins are split.", "Coordinates of k are in the reciprocal axes of the conventional cell.", "The remaining notes are on the crystal's structure and ground state.", "r²SCAN leaves the 4f electron of trivalent Ce at the Fermi level, which can make an insulator a metal. A partly filled 4f shell has several states in r²SCAN, and a calculation can end in one that is up to 0.1 eV per atom above the lowest.", "The ground state's two gaps alone don't show whether spin–orbit coupling has inverted the bands.", "r²SCAN+rVV10 puts Cu's and Ag's filled d levels too high, so such a compound's gap is typically 0.6 to 1.1 eV too narrow, and can close."], "caution": "Some of these results are doubtful; see the notes after them.", "structure": {"cell": {"a": 16.481, "b": 4.555, "c": 8.912, "beta": 108.51}, "sites": [["Cs", "4i", 0.1348, 0, 0.5683], ["Ag", "4i", 0.3185, 0, 0.0155], ["Ce", "2a", 0, 0, 0], ["Te", "4i", 0.1935, 0, 0.1808], ["Te", "4i", 0.486, 0, 0.2298]], "relaxed_in": "r²SCAN+rVV10", "starting_structure": "a calculated one from the Alexandria database"}, "values": {"r²SCAN_gap_without_the_coupling_eV": 0.23, "r²SCAN_gap_with_the_coupling_eV": 0.13, "valence_top_at": "Γ", "conduction_bottom_at": "near k = (0.17, 0.5, 0)", "valence_spin_splitting_meV": 0, "valence_spin_splitting_coefficient_α_eV_Å": 0, "conduction_spin_splitting_meV": 0, "conduction_spin_splitting_coefficient_α_eV_Å": 0}, "ground_state": {"method": "r²SCAN+rVV10", "program": "dft", "energy_above_hull_meV_per_atom": 0, "magnetic_order": "none"}, "notes_on_the_results": {"notes": ["In so narrow a gap the coupling may have inverted the bands, which this calculation doesn't check.", "Without the coupling, the valence edge at Γ has three levels within 698 meV. With it, the second pair of levels there lies 364 meV lower than the first, and the third 806 meV lower. The closest fit to one threefold level has a split-off energy of 370 meV. That doesn't count as a value, since levels so far apart may be unrelated, and fit by chance.", "Without the coupling, the conduction edge isn't a threefold level that lies clear of the other bands, so it gets no split-off energy.", "The remaining notes are on the crystal's structure and ground state.", "Its Ce comes out tetravalent, with no moment, which is doubtful in a compound without N, O, F or Cl: in our tests Ce was trivalent in all 30 such compounds that had a gap and a measured structure, though most of their formulas ask for that. So the real crystal, if it exists, may have moments on Ce, and then a narrower gap or none, whatever the method's usual error."]}, "run_times": {"this_property": ["r²SCAN single point, 2 runs (9 atoms): 15 s (36 k-points) and 32 s (135 k-points) on 4 vCPUs (Intel Xeon).", "r²SCAN single point with band energies (9 atoms, 80 k-points, bands at 142 k-points): 11 s on 16 vCPUs (AMD EPYC).", "r²SCAN single point with band energies (9 atoms, 80 k-points, bands at 33 k-points): 32 s on 4 vCPUs (Intel Xeon).", "r²SCAN+SOC single point with band energies (9 atoms, 60 k-points, with a search for the band edges over many further k-points): 24 s on 16 vCPUs (Intel Xeon).", "Together these used 15 vCPU-minutes."]}}